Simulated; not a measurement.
{"formula": "Na3PS4", "space_group": "P-42_1c", "property": "the optical frequencies, with the atoms that move in each", "method": {"name": "lattice dynamics at Γ, starting from the crystal as relaxed in rVV10", "program": "VASP 6.6.1", "run_in": "rVV10", "as_run": ["VASP calculated the vibrations at Γ from displacements in rVV10, for the relaxed crystal."], "in_general": "The harmonic frequencies at the zone centre of the primitive cell are calculated in the ground state's own method and magnetic order, for a metal or an insulator. They leave out the longitudinal shift, anharmonicity and the rest of the zone, so they can't show that a crystal is stable. Against 15 or more crystals' measurements, r²SCAN's and HSE06's highest frequency was typically 2 or 3% off, more if soft. Our DFT code gives the force constants, or VASP the forces on displaced atoms, from which our own scripts take them. The scripts impose the crystal's symmetry and the acoustic sum rule, and find the modes."}, "notes": ["VASP calculated the vibrations at Γ from displacements in rVV10, for the relaxed crystal."], "values": {"lowest_optical_vibration_at_Γ_in_cm⁻¹": 30, "highest_vibration_at_Γ_without_the_longitudinal_shift_in_cm⁻¹": 524}, "structure": {"cell": {"a": 6.936, "c": 7.073}, "sites": [["Na", "2a", 0, 0, 0], ["Na", "4d", 0, 0.5, 0.0763], ["P", "2b", 0, 0, 0.5], ["S", "8e", 0.1546, 0.1921, 0.3316]], "relaxed_in": "rVV10", "starting_structure": "a measured one from the Crystallography Open Database"}, "notes_on_the_results": {"notes": ["Optical vibrations at Γ in cm⁻¹, each with the element that has the largest share of its kinetic energy: 30 (×2, 67% Na), 70 (85% Na), 78 (×2, 70% Na), 91 (83% Na), 97 (×2, 55% S), 99 (56% S), 113 (×2, 59% S), 119 (58% S), 130 (×2, 64% S), 143 (87% S), 154 (×2, 87% Na), 155 (91% Na), 160 (×2, 74% Na), 174 (56% Na), 176 (81% Na), 183 (79% Na), 196 (×2, 73% Na), 202 (×2, 75% Na), 204 (98% S), 205 (99% S), 219 (98% S), 220 (99% S), 258 (89% S), 259 (82% S), 270 (×2, 87% S), 271 (×2, 79% S), 381 (100% S), 382 (100% S), 490 (63% P), 490 (×2, 63% P), 523 (66% P), 524 (×2, 66% P). In a polar crystal these are the transverse frequencies.", "Each element's frequency in cm⁻¹, if one of its atoms moved in every primitive cell, all in step, with the other atoms held, as a root mean square over sites and directions: Na 147, P 420 and S 252. The root mean square of all the frequencies at Γ, with the three acoustic ones as zero, is 249 cm⁻¹."]}, "run_times": {"this_calculation": ["VASP, rVV10 forces in one displaced cell for Γ phonons, 13 runs (16 atoms, 48 k-points): 1.9 to 3.1 min each on 16 vCPUs (AMD EPYC), summing to 36 min."]}}